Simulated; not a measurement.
{"title": "Selective deposition: a molecule's loss from a full layer of BuSH [butanethiol] on a disordered RuO₂ layer on Ru(0001), with 3.8 OH per nm² (a model of ruthenium's native oxide), by H₂ [hydrogen]", "notation": "A star marks what is bound to the surface. Where an atom or a bond is called the face's, it may be the layer's.", "scope": "Only a few sorts of loss were searched, and “the by-product” is whatever leaves the layer. The co-reactant has to react within the layer. Any that splits elsewhere on the metal and diffuses in is left out. No other isomer of what leaves was searched.", "series": [{"series": "Selective deposition: a molecule's loss from a layer of BuSH [butanethiol] on each surface, by H₂ [hydrogen]", "what_changes": "the surface"}, {"series": "Selective deposition: a molecule's loss from a layer of each inhibitor on a disordered RuO₂ layer on Ru(0001), with 3.8 OH per nm² (a model of ruthenium's native oxide), by H₂ [hydrogen]", "what_changes": "the inhibitor"}, {"series": "Selective deposition: a molecule's loss from a layer of BuSH [butanethiol] on a disordered RuO₂ layer on Ru(0001), with 3.8 OH per nm² (a model of ruthenium's native oxide), by each co-reactant", "what_changes": "the co-reactant"}], "method": {"slab": "The slab has 3 atomic layers of the metal, of which the lowest is held at the bulk's places, under 16 formula units of RuO₂ that a learned potential cooled from 1400 K. r²SCAN+rVV10 chose the places of three split water molecules, and then relaxed shaken forms and the potential's annealed ones, until 60 further shakes gained under 0.02 eV. It carries a layer of C₄H₉S from BuSH, held by S–Ru bonds, in place of some of the face's OH (BuSH + OH* → C₄H₉S* + H₂O), with 6 in the cell, or 3.8 per nm². Learned potentials proposed that packing, and it's full by our own criterion. For each sort of loss up to three molecules were tried, from the half that the potential finds better held (or the nearest pairs, for a disulfide), and the easiest is given. A weaker one may go sooner, and the last ones later. For this record DFT relaxed all but the 25 held atoms of the slab's 204 (Ru₉₁C₂₄H₅₄S₆O₂₉), in a periodic cell of 13.49 by 13.49 Å at 120° (1.57 nm²) that is 30 Å high.", "dft": "Plane-wave PAW DFT, with a cutoff of 540 eV (around which the plane waves fade out), the single k-point (0.25, 0.25), Gaussian smearing of 0.2 eV and a dipole correction. Each gas is one molecule in a box, at the same cutoff. Structures were converged on r²SCAN+rVV10's own forces, to 0.03 eV/Å unless a doubt says otherwise, by our optimiser, in which a learned potential only chooses the next point. Each energy is then a single point with a search for lower electronic states, magnetic ones included. The values in optB88-vdW, rev-vdW-DF2 and RPBE are such single points on r²SCAN+rVV10's structures, and not those methods' own minima or saddles. RPBE has no dispersion term, so can put a state that dispersion binds, as it does a large adsorbed molecule, far too high.", "search_for_poses": "The bound state is the lowest unreacted one that the searches for reactions met, so only places near the reacting sites were tried.", "search_for_reactions": "The sorts of reaction were chosen by rule, from the molecule's groups and the face's sites. Each was searched with the potential PET-MAD (PET-MAD-S 1.6, learned from r²SCAN without spin), with D3(BJ) added, from many docked starts at a few sites of each kind, by climbing from half-made bonds and by driving them. DFT followed the likeliest paths of the likeliest sorts, going by their tops and by how firmly their products are held. A product is its own path's, and a lower one may lie at another site. A saddle has a negative curvature in DFT, and was followed down on both sides. No barrier was searched for between the gas, the bound state and a path's own start. A lower path, or another reaction altogether, may exist.", "warnings": "The optimiser's points go through the program's interface for dynamics, which can warn of a trajectory's energy whenever the search jumps to an unrelated structure. A real change of electronic state at a given structure shows against its single point, and is then listed as a doubt.", "states": "All of these are r²SCAN+rVV10's, unless a key names another method. An atom's number is its place in the cell, and a bonded neighbour is any atom within about 1.3 times the sum of the covalent radii, which at a saddle can be a mere contact. Energies count from the surface before the step, with any arriving gas far away. An imaginary wavenumber is from DFT's curvature along a direction that the optimiser's model gave, so its size is a lower limit. Atoms' moments are Hirshfeld's. Where a molecule has no bound empty level, its LUMO is a state of its box. A d band's centre is taken from 10 eV below the Fermi level to 5 eV above. The dipole is the whole cell's, and is positive where its positive end is on top. Lists of vibrations hold the other atoms still, and so can give a smaller imaginary one. Positions are those of the molecule and the atoms that hold it, with the vacuum along +z."}, "known_errors": ["This method's transition states missed our check against measurements: r²SCAN+rVV10 put 18 of 19, mostly of small molecules on silicon and metals, lower against the gas than experiments do, and was off by 0.38 eV on average (76% of their mean size, or 3.7 decades in a rate at 250 °C), and rev-vdW-DF2 by 0.30 eV (59%). A second check judged r²SCAN+rVV10's mean errors by pass marks that we fixed beforehand. Its measurements are mostly of small molecules, and its desorptions mostly of weakly bound ones, near 200 K. The 55 free-energy barriers to desorption from metals were 22% off, mostly too high, which passes, but is no better than guessing one value for all (rev-vdW-DF2 was 30% off, mostly too low, and misses). Without Au and Ag r²SCAN+rVV10's error is 32%, which would miss. The 31 on bare oxides and graphite were 18% off, which passes (rev-vdW-DF2 was 29% off, and misses). The 20 prefactors of desorption were 1.5 decades off, mostly too high, which only just passes, but is no better than guessing one value for all. The 16 free-energy barriers to a first reaction on metals were 26% off, mostly too low, which misses (rev-vdW-DF2 was 26% off, mostly too low, and misses). The 14 free-energy barriers to a layer's decomposition on metals were 51% off, mostly too high, which misses, and is no better than guessing one value for all (rev-vdW-DF2 was 50% off, and misses). The worst was four times too high, in a perfect layer that left its fragments no free site, and 3 more layers gave no value. The 10 chances that a precursor reacts at a collision were 4.2 decades off, too high in 8, which misses, and is no better than guessing one value for all (rev-vdW-DF2 was 4.0 decades off, too high in 8, and misses). About half of those references are our estimates from the dose that saturates a face, whereas the calculation is for its best site. The 12 chances that H₂ or CH₄ reacts at a collision with a metal were 1.6 decades off, too high in 12, which passes (rev-vdW-DF2 was 1.0 decades off, too high in 10, and passes). The 43 full layers' densities were 27% off, which misses. On metals the outcome was right for 42 of 43 molecules that react on heating, and 18 of 27 that leave whole, which misses. Another 5 of its slowest cases hadn't ended. No rate was checked for a precursor of Mo, Ru or Hf, on a native oxide, or for any precursor on a layer.", "Outside the rates, energies are electronic ones, extrapolated to no smearing, with no zero-point, thermal or entropy terms and no spin–orbit coupling. They hold for this slab and coverage, and the slab's size wasn't varied for this case.", "The layer is one small, perfect patch, and its neighbours' rearranging adds noise to every energy. A molecule beside a gap, a step or an earlier loss may go much sooner. One that has made further bonds to the face or to its neighbours, which this layer leaves out, may go much later.", "These are calculated steps on ideal slabs, and no forecast of whether or where a film grows, even where the methods agree. A rule that we built on such steps called 22 of 50 published cases of selective deposition rightly (44%), where always saying “no selectivity” gets 25."], "doubts": ["Some of these results are doubtful; see the notes after them."], "binding": {"value": {"quantity": "adsorption energy, which is negative where it binds. With its sign turned it's the barrier to desorption, if none lies in the way of adsorption", "eV": {"r²SCAN+rVV10": -0.42, "optB88-vdW": -0.23, "rev-vdW-DF2": -0.27, "RPBE": 0.16}, "agreement": "The slab's 3 methods with dispersion agree on the sign, and span 0.19 eV, or 45% of r²SCAN+rVV10's value. RPBE, without dispersion, has the opposite sign to r²SCAN+rVV10."}, "held_by": "2 bonds between its H and the face's Ru", "shortest_distances_Å": {"its H to the face's Ru": 1.73}, "its_most_stretched_bond": "H–H, by 13%", "states": {"the surface alone": {"bonded_neighbours_Å": {"Ru98": "O112 1.90, O114 1.93, O86 1.99, O85 2.08, S195 2.34"}, "bader_charges_e": {"Ru98": 1.42}, "moments_muB": {"cell": -3.09, "Ru98": 0.02}, "work_function_eV": 4.11, "d_band_centres_from_the_fermi_level_eV": {"Ru98": -1.62}, "cell's_moment_by_method_muB": {"r²SCAN+rVV10": 3.1, "rev-vdW-DF2": 0.5, "optB88-vdW": 0.6, "RPBE": 0.9}, "dipole_e_Å": 1.01}, "the free molecule": {"bonded_neighbours_Å": {"H205": "H206 0.74", "H206": "H205 0.74"}, "bader_charges_e": {"H205": 0.0, "H206": 0.0}, "homo_lumo_gap_eV": {"r²SCAN+rVV10": 10.91}}, "the bound molecule": {"bonded_neighbours_Å": {"Ru98": "H206 1.73, H205 1.76, O112 1.96, O114 2.00, O86 2.04, O85 2.09, S195 2.33", "H205": "H206 0.84, Ru98 1.76", "H206": "H205 0.84, Ru98 1.73"}, "bader_charges_e": {"Ru98": 1.32, "H205": 0.09, "H206": -0.04, "sum over the atoms from the gas": 0.06}, "moments_muB": {"cell": -3.32, "Ru98": 0.01, "H205": 0.0, "H206": 0.0}, "work_function_eV": 4.05, "dipole_e_Å": 1.07}}, "vibrations": {"method": "r²SCAN+rVV10, harmonic, with imaginary wavenumbers written as negative", "moving_atoms": "H2O", "zero_point_energy_less_the_reactants_eV": 0.19, "wavenumbers_per_cm": [3124, 1688, 1074, 687, 635, 611, 446, 293, 243]}, "positions_Å": "O85 4.10 5.30 12.35; O86 6.75 5.10 12.02; Ru98 5.68 6.09 13.46; O112 5.59 7.51 12.10; O114 7.25 6.78 14.48; S195 4.29 7.41 14.79; H205 5.82 4.56 14.31; H206 5.51 5.11 14.86"}, "notes_on_the_binding": ["optB88-vdW's values are less sure, since the program warned of the surface alone and the bound molecule (unconfirmed state).", "In optB88-vdW the atoms' moments differ much from r²SCAN+rVV10's in the surface alone and the bound molecule.", "rev-vdW-DF2's values are less sure, since the program warned of the surface alone and the bound molecule (unconfirmed state).", "In rev-vdW-DF2 the atoms' moments differ much from r²SCAN+rVV10's in the surface alone and the bound molecule.", "RPBE's values are less sure, since the program warned of the surface alone and the bound molecule (unconfirmed state).", "In RPBE the atoms' moments differ much from r²SCAN+rVV10's in the surface alone and the bound molecule."], "reactions": [{"sort": "the group's replacement by the co-reactant", "equation": "C₄H₉S* + H₂ → BuSH + H*", "reacting_bonds": {"where_the_path's_search_began": "at a Ru atom bonded to five O and one S, for the third molecule that was tried", "bonds_to_form": ["H206–S181"], "bonds_to_break": ["H205–H206"], "pairs_that_the_search_drew_together": ["H205–Ru110"], "bonds_free_to_break_or_stay": ["S181–Ru104", "S181–Ru110"]}, "outcome": "One saddle was found on the path. The product has a lower form, which a learned potential found and DFT relaxed, and the way to it wasn't calculated.", "doubts": ["Some of these results are doubtful; see the notes after them."], "values": [{"quantity": "barrier, from the bound molecule to the highest saddle", "eV": {"r²SCAN+rVV10": 1.27, "optB88-vdW": 1.15, "rev-vdW-DF2": 1.15, "RPBE": 1.04}, "agreement": "The slab's 3 methods with dispersion span 0.12 eV, or 9% of r²SCAN+rVV10's value."}, {"quantity": "energy of the highest saddle, from the reactants apart", "eV": {"r²SCAN+rVV10": 0.85, "optB88-vdW": 0.92, "rev-vdW-DF2": 0.88, "RPBE": 1.2}, "agreement": "The slab's 3 methods with dispersion agree on the sign, and span 0.07 eV, or 8% of r²SCAN+rVV10's value. RPBE, without dispersion, has the same sign as r²SCAN+rVV10."}, {"quantity": "reaction energy with all the products on the surface, from the reactants apart", "eV": {"r²SCAN+rVV10": -0.42, "optB88-vdW": -0.07, "rev-vdW-DF2": -0.12, "RPBE": 0.2}, "agreement": "The slab's 3 methods with dispersion agree on the sign, and span 0.35 eV, or 83% of r²SCAN+rVV10's value. RPBE, without dispersion, has the opposite sign to r²SCAN+rVV10."}, {"quantity": "reaction energy with the by-product in the gas, from the reactants apart", "eV": {"r²SCAN+rVV10": 1.58, "optB88-vdW": 1.85, "rev-vdW-DF2": 1.67, "RPBE": -0.03}, "agreement": "The slab's 3 methods with dispersion agree on the sign, and span 0.27 eV, or 17% of r²SCAN+rVV10's value."}, {"quantity": "the same, with the product in its settled form", "eV": {"r²SCAN+rVV10": 1.27, "optB88-vdW": 1.49, "rev-vdW-DF2": 1.28, "RPBE": -0.32}, "agreement": "The slab's 3 methods with dispersion agree on the sign, and span 0.22 eV, or 17% of r²SCAN+rVV10's value. RPBE, without dispersion, has the opposite sign to r²SCAN+rVV10."}, {"quantity": "desorption energy of the by-product, which includes the surface's relaxation afterwards, with no barrier searched for", "eV": {"r²SCAN+rVV10": 2.0, "optB88-vdW": 1.91, "rev-vdW-DF2": 1.79, "RPBE": -0.23}, "agreement": "The slab's 3 methods with dispersion agree on the sign, and span 0.21 eV, or 10% of r²SCAN+rVV10's value. RPBE, without dispersion, has the opposite sign to r²SCAN+rVV10."}], "notes": ["optB88-vdW's values are less sure, since the program warned of the surface before the step, the saddle, the path's end, the adsorbed complex, the surface after the step and the settled product (unconfirmed state).", "In optB88-vdW the atoms' moments differ much from r²SCAN+rVV10's in the surface before the step, the saddle, the path's end, the adsorbed complex, the surface after the step and the settled product.", "rev-vdW-DF2's values are less sure, since the program warned of the surface before the step, the saddle, the path's end, the adsorbed complex, the surface after the step and the settled product (unconfirmed state).", "In rev-vdW-DF2 the atoms' moments differ much from r²SCAN+rVV10's in the surface before the step, the saddle, the path's end, the adsorbed complex, the surface after the step and the settled product.", "RPBE's values are less sure, since the program warned of the surface before the step, the saddle, the path's end, the adsorbed complex and the surface after the step (unconfirmed state).", "In RPBE the atoms' moments differ much from r²SCAN+rVV10's in the surface before the step, the saddle, the path's end, the adsorbed complex, the surface after the step and the settled product."], "states": [{"state": "the path's start", "is": "a minimum", "energy_eV": -0.04, "lengths_Å": {"H206–S181": 2.97, "H205–H206": 0.75, "S181–Ru104": 2.33, "S181–Ru110": 2.29}}, {"state": "the saddle", "is": "a saddle", "energy_eV": 0.85, "lengths_Å": {"H206–S181": 1.94, "H205–H206": 1.02, "H205–Ru110": 2.53, "S181–Ru104": 2.44, "S181–Ru110": 2.3}, "angles_deg": {"H205–H206–S181": 104, "Ru104–S181–H206": 154, "Ru110–S181–H206": 88}, "imaginary_wavenumber_per_cm": 1147, "bonded_neighbours_Å": {"Ru104": "O94 1.98, O102 2.01, O99 2.03, O85 2.08, S195 2.39, S181 2.44", "Ru110": "O108 1.95, O94 1.95, O80 2.01, O103 2.03, O88 2.07, S181 2.30", "S181": "C180 1.85, Ru110 2.30, Ru104 2.44", "H205": "O108 1.17", "H206": "none"}, "bader_charges_e": {"Ru104": 1.28, "Ru110": 1.52, "S181": -0.17, "H205": 0.38, "H206": -0.2}, "moments_muB": {"cell": 2.1, "Ru104": 0.11, "Ru110": 0.26, "S181": -0.01, "H205": 0.0, "H206": 0.0}, "work_function_eV": 4.12, "dipole_e_Å": 1.0, "other_bonds_since_the_reactants": "O108–H205 formed"}, {"state": "the path's end", "is": "a minimum", "energy_eV": -0.42, "lengths_Å": {"H206–S181": 1.37, "H205–H206": 3.38, "H205–Ru110": 2.39, "S181–Ru104": 2.28, "S181–Ru110": 2.24}, "bonded_neighbours_Å": {"Ru104": "O102 1.99, O99 2.05, O94 2.06, O85 2.10, S181 2.28, S195 2.34", "Ru110": "O94 1.97, O80 2.01, O88 2.01, O108 2.04, O103 2.05, S181 2.24", "S181": "H206 1.37, C180 1.82, Ru110 2.24, Ru104 2.28", "H205": "O108 0.99", "H206": "S181 1.37"}, "bader_charges_e": {"Ru104": 1.26, "Ru110": 1.48, "S181": -0.01, "H205": 0.61, "H206": 0.01}, "moments_muB": {"cell": -1.52, "Ru104": 0.3, "Ru110": 0.45, "S181": 0.01, "H205": 0.0, "H206": 0.0}, "work_function_eV": 3.83, "dipole_e_Å": 1.25, "other_bonds_since_the_reactants": "O108–H205 formed"}, {"state": "the surface after the step", "is": "a minimum", "lengths_Å": {"H205–Ru110": 2.4}, "bonded_neighbours_Å": {"Ru104": "O102 1.97, O94 1.98, O99 2.02, O85 2.06, S195 2.33", "Ru110": "O94 1.94, O80 2.01, O103 2.01, O108 2.03, O88 2.18", "H205": "O108 0.98"}, "bader_charges_e": {"Ru104": 1.28, "Ru110": 1.36, "H205": 0.61}, "moments_muB": {"cell": 2.13, "Ru104": 0.95, "Ru110": 1.35, "H205": 0.0}, "work_function_eV": 4.28, "cell's_moment_by_method_muB": {"r²SCAN+rVV10": 2.1, "rev-vdW-DF2": 0.9, "optB88-vdW": 0.9, "RPBE": 1.0}, "dipole_e_Å": 0.86, "other_bonds_since_the_reactants": "Ru98–O105 and O108–H205 formed"}, {"state": "the leaving gas", "is": "a molecule of C₄H₁₀S", "lengths_Å": {"H206–S181": 1.34}, "bonded_neighbours_Å": {"S181": "H206 1.34, C180 1.82", "H206": "S181 1.34"}, "bader_charges_e": {"S181": 0.0, "H206": -0.06}, "homo_lumo_gap_eV": {"r²SCAN+rVV10": 5.38}}, {"state": "the settled product", "bonded_neighbours_Å": {"Ru104": "O102 1.97, O94 1.99, O99 2.03, O85 2.06, S195 2.32", "Ru110": "O94 1.94, O80 1.96, O103 1.99, O108 2.02", "H205": "O108 0.99"}, "bader_charges_e": {"Ru104": 1.27, "Ru110": 1.24, "H205": 0.62}, "moments_muB": {"cell": -3.19, "Ru104": -0.74, "Ru110": -1.41, "H205": -0.01}, "work_function_eV": 4.29, "dipole_e_Å": 0.85}], "vibrations_at_its_top": {"method": "r²SCAN+rVV10, harmonic, with imaginary wavenumbers written as negative", "moving_atoms": "C4H11OS", "zero_point_energy_less_the_reactants_eV": 0.07, "wavenumbers_per_cm": [3106, 3103, 3089, 3084, 3051, 3021, 3014, 3014, 2984, 1638, 1497, 1484, 1481, 1471, 1445, 1397, 1372, 1327, 1321, 1296, 1266, 1238, 1223, 1126, 1113, 1077, 1065, 1038, 911, 907, 891, 771, 739, 689, 574, 553, 441, 402, 357, 325, 259, 257, 229, 204, 173, 146, 105, 88, 70, 58, -1145]}, "positions_Å": {"the surface after the step": "O80 -0.53 5.72 13.77; O85 4.08 5.29 12.26; O88 -0.80 4.22 11.69; O94 1.17 5.99 11.95; O99 1.25 7.76 13.80; O102 2.95 7.96 12.05; O103 2.26 3.37 12.11; Ru104 2.63 6.40 13.22; O108 0.22 2.77 14.05; Ru110 0.86 4.44 13.08; S195 4.21 6.67 14.91; H205 0.76 2.09 13.57"}, "notes_on_the_results": {"doubts": ["By the path's end, O108–H205 formed too. The energies include that.", "The single point of the saddle has a force of 0.09 eV/Å, where the run that made its structure had 0.02.", "The program warned of the electronic state or energy of the saddle (changed order, unconfirmed state).", "The single point of the path's end has a force of 0.10 eV/Å, where the run that made its structure had 0.01.", "The program warned of the electronic state or energy of the path's end (changed order).", "The single point of the adsorbed complex has a force of 0.12 eV/Å, where the run that made its structure had 0.01.", "The single point of the settled product has a force of 0.19 eV/Å, where the run that made its structure had 0.03.", "The program warned of the electronic state or energy of the settled product (changed spin)."]}}], "notes_on_the_results": {"doubts": ["This is one patch of 1.6 nm², whose sites differ from each other and from other patches', and it has many forms of much the same energy. Its thickness and oxygen content were set, and not calculated. In r²SCAN+rVV10 some of its Ru have weak moments, which weren't checked against a measurement.", "The layer is crowded, in that its weakest molecule gains 0.7 eV less than a lone one in r²SCAN+rVV10. Any one molecule's loss can relieve that, so a fast loss may only thin the layer.", "The single point of the bound molecule has a force of 0.12 eV/Å, where the run that made its structure had 0.01."]}, "run_times": ["a run of the DFT code that needed more memory, 18 runs (191 to 206 atoms): 1,270 to 13,853 s each on 16 vCPUs (AMD EPYC, Intel Xeon).", "r²SCAN+rVV10 relaxation, with the learned potential PET-MAD choosing the steps, 6 runs (191 to 206 atoms): 945 to 7,535 s each on 32 vCPUs (AMD EPYC, Intel Xeon).", "r²SCAN+rVV10 single point, with a search for lower electronic states, 9 runs (191 to 206 atoms): 3,510 to 8,843 s each on 16 vCPUs (AMD EPYC, Intel Xeon).", "r²SCAN+rVV10 relaxation of a molecule in the DFT code, with the learned potential PET-MAD choosing the steps, 2 runs (2 to 15 atoms): 13 to 79 s each on 8 vCPUs (AMD EPYC, Intel Xeon).", "r²SCAN+rVV10 single point of a molecule in the DFT code, with a search for lower electronic states, 2 runs (2 to 15 atoms): 18 to 93 s each on 8 vCPUs (AMD EPYC, Intel Xeon).", "search for the step's paths with the learned potential PET-MAD and D3(BJ) (206 atoms): 5,489 s on 32 vCPUs (AMD EPYC).", "r²SCAN+rVV10 search for saddles and their ends in the DFT code, with the learned potential PET-MAD choosing the steps (206 atoms): 18,524 s on 32 vCPUs (Intel Xeon).", "anneals by molecular dynamics, and relaxations with a learned potential, and not DFT (191 atoms): 24 s on one shared H100.", "rev-vdW-DF2 single point, with a search for lower electronic states, 2 runs (191 to 204 atoms): 2,837 to 4,912 s each on 16 vCPUs (AMD EPYC, Intel Xeon).", "optB88-vdW single point, with a search for lower electronic states, 2 runs (191 to 204 atoms): 2,886 to 6,024 s each on 16 vCPUs (AMD EPYC, Intel Xeon).", "RPBE single point, with a search for lower electronic states, 2 runs (191 to 204 atoms): 1,576 to 1,819 s each on 16 vCPUs (AMD EPYC).", "rev-vdW-DF2 single point of a molecule in the DFT code, with a search for lower electronic states, 2 runs (2 to 15 atoms): 10 to 26 s each on 8 vCPUs (AMD EPYC).", "optB88-vdW single point of a molecule in the DFT code, with a search for lower electronic states, 2 runs (2 to 15 atoms): 10 to 25 s each on 8 vCPUs (AMD EPYC).", "RPBE single point of a molecule in the DFT code, with a search for lower electronic states, 2 runs (2 to 15 atoms): 6 to 14 s each on 8 vCPUs (AMD EPYC).", "rev-vdW-DF2 single points on 4 structures in the DFT code, with a search for lower electronic states (206 atoms): 14,825 s on 16 vCPUs (Intel Xeon).", "optB88-vdW single points on 4 structures in the DFT code, with a search for lower electronic states (206 atoms): 8,595 s on 16 vCPUs (AMD EPYC).", "RPBE single points on 4 structures in the DFT code, with a search for lower electronic states (206 atoms): 6,540 s on 16 vCPUs (AMD EPYC).", "r²SCAN+rVV10 force constants by finite differences in the DFT code, 11 runs (191 to 206 atoms): 1,124 to 5,376 s each on 32 vCPUs (AMD EPYC, Intel Xeon).", "r²SCAN+rVV10 force constants by finite differences in the DFT code, 2 runs (2 to 15 atoms): 25 to 504 s each on 8 vCPUs (AMD EPYC)."]}